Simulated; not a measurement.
{"formula": "Na2Re3S6", "space_group": "C2/c", "property": "refractive index and optical absorption", "method": {"name": "r²SCAN by independent particles, moved to HSE06's gap, without excitons, local fields, phonons or spin–orbit coupling", "program": "dft", "known_error": "In our tests on 54 crystals with direct gaps over 1.2 eV, it missed the refractive index measured below the gap by 3% on average, while Abbe numbers were about a quarter too high, and absorption near the edge was often only half the measured."}, "notes": ["If p, d or f levels of Re form a band edge, spin–orbit coupling mixes them, which can brighten a weak or forbidden transition, though not one that parity forbids, and can shrink the spread between polarisations.", "The onsets share the error of HSE06's gap. In our tests on 150 semiconductors to which it gave 1 to 4 eV, HSE06 missed the measured gap by 0.3 eV on average, and was up to about 1 eV too narrow in ionic ones.", "Coordinates of k are in the reciprocal axes of the conventional cell.", "The remaining notes are on the crystal's structure and ground state.", "The gap in r²SCAN is typically 20 to 30% too narrow, by our tests."], "caution": "Some of these results are doubtful; see the notes after them.", "structure": {"cell": {"a": 15.911, "b": 9.674, "c": 11.563, "beta": 93.12}, "sites": [["Na", "4e", 0, 0.089, 0.25], ["Na", "4e", 0, 0.7163, 0.25], ["Na", "8f", 0.1262, 0.2634, 0.0037], ["Re", "8f", 0.1566, 0.3562, 0.468], ["Re", "8f", 0.2024, 0.1075, 0.4118], ["Re", "8f", 0.2021, 0.1798, 0.6299], ["S", "8f", 0.0331, 0.499, 0.4237], ["S", "8f", 0.0727, 0.1553, 0.5081], ["S", "8f", 0.1345, 0.0891, 0.8021], ["S", "8f", 0.1625, 0.2799, 0.2694], ["S", "8f", 0.1628, 0.4129, 0.6695], ["S", "8f", 0.2523, 0.4554, 0.9316]], "relaxed_in": "r²SCAN", "starting_structure": "a measured one from the Crystallography Open Database"}, "values": {"refractive_index_at_long_wavelengths": 2.85, "electronic_permittivity": 8.13, "refractive_index_at_589_nm": 3.16, "refractive_index_at_589_nm_by_polarisation": {"at 14° from a": 3.11, "along b": 3.18, "at 11° from c": 3.18}, "birefringence_at_long_wavelengths": 0.063, "birefringence_at_589_nm": 0.076, "abbe_number": null, "onset_of_direct_absorption_at_1_per_μm_eV": 2.49, "onset_above_band_gap_eV": 0.19, "onset_of_direct_absorption_at_10_per_μm_eV": 2.85, "direct_absorption_at_589_nm_per_μm": 0, "efficiency_of_an_ideal_solar_cell_0.5_μm_thick_by_direct_absorption_percent": 11.8}, "ground_state": {"method": "r²SCAN", "program": "dft", "energy_above_hull_meV_per_atom": 0, "magnetic_order": "none"}, "notes_on_the_results": {"notes": ["Every transition is moved up by 0.61 eV, which makes the least direct gap 2.30 eV, as in HSE06. That is also its band gap.", "The transition across r²SCAN's least direct gap, at the zone-boundary point k = (1, 0, 0), is weak: its Kane energy 2|p|²/m is 0.07 eV, as a mean over polarisations. The first transition at that point whose mean Kane energy is 1 eV or more lies 1.16 eV higher.", "Some polarisation reaches 1 per μm at 2.44 eV, and at 2.58 eV all of them do, a spread of 0.14 eV. The first polarisation lies at 36° from a and the last at 34° from c, 88° apart.", "Up to 9 eV, the mean ε₂, smoothed by 0.1 eV, has peaks of 12 at 3.9 eV and 9.8 at 5.0 eV.", "The mean index rises by 0.3571 from 656 to 486 nm, for an Abbe number of 6.0, which doesn't count, since the crystal absorbs at or near those wavelengths.", "Sunlight (AM1.5G) offers 8.9 mA/cm² above the band gap of 2.30 eV, of which a film 500 nm thick on a mirror, with no reflection at its front, absorbs 6.4. With only the radiative loss of a perfect absorber with that gap, a film's efficiency would be 11.8%.", "Spin–orbit coupling, which is left out, narrows the least direct gap by 0.06 eV, and may move the onsets by as much."]}, "run_times": {"this_property": ["HSE06 single point with band energies (44 atoms, 15 k-points, bands at 5 k-points): 53 s on 32 vCPUs (AMD EPYC).", "r²SCAN single point with independent-particle optics (44 atoms, 18 k-points, 428 bands, k·p interpolation between the k-points): 1.7 min on 16 vCPUs (AMD EPYC).", "r²SCAN single point with independent-particle optics (44 atoms, 18 k-points, 1 k-point for the optics, 130 empty bands): 35 s on 16 vCPUs (AMD EPYC).", "Together these used 64 vCPU-minutes."]}}